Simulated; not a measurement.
{"formula": "Sr2RhTaO6", "space_group": "I4/m", "property": "point defect", "of": {"defect": "Rh on Sr's site"}, "method": {"name": "HSE06 supercell at one k-point, with the atoms held where r²SCAN left them after a search in PBEsol, and corrected for its size, with a higher spin's energy counted from its closed shell's by a second code", "program": "VASP 6.6.1, with our DFT code for the band gap and the permittivities, our DFT code for the energy of a higher spin against its closed shell, and pydefect 0.10.1 for the correction", "known_error": "This sort of defect wasn't checked systematically, but donors' levels deeper than 0.1 eV were 0.3 eV from measured ones on average, and anion vacancies' 0.5 eV. None of those checks against measurement had a state whose energy was counted from its closed shell's by a second code, as one is here."}, "notes": ["Charges from +3 to −3 were calculated, in a supercell of 60 atoms whose images lie 9.7 Å apart. There, at one mean-value k-point, away from Γ, VASP relaxed 28 defect structures with PBEsol, and then, with r²SCAN, the best at each charge that the defect held. A relaxation stops, often at its first step in the second functional, once it is predicted to gain under 4 meV more in the first or 8 meV in the second, and that gain is counted. One that runs out of steps may have up to 50 meV left. The size correction (after Kumagai and Oba) uses a static permittivity of 18 to 21 by axis.", "The remaining notes are on the crystal's structure and ground state.", "In our tests on compounds of Rh, Ir, Pd, Pt or Au with oxygen or a halogen, the gap in r²SCAN was typically 30 to 50% narrower than HSE06's, which may itself be too wide."], "caution": "Some of these results are doubtful; see the notes after them.", "structure": {"cell": {"a": 5.593, "c": 8.001}, "sites": [["Sr", "4d", 0, 0.5, 0.25], ["Rh", "2a", 0, 0, 0], ["Ta", "2b", 0, 0, 0.5], ["O", "4e", 0, 0, 0.2534], ["O", "8h", 0.2157, 0.2913, 0]], "relaxed_in": "r²SCAN", "starting_structure": "a calculated one, made by putting other elements into a structure from the Materials Project or the Crystallography Open Database and relaxing it with the learned potential PET-OMat"}, "values": {"host_band_gap_eV": 3.02, "stable_charges": [1, 0, -1, -2], "transition_levels": [{"charges": "+1/0", "above_valence_band_eV": 0.92, "below_conduction_band_eV": 2.1}, {"charges": "0/-1", "above_valence_band_eV": 2.02, "below_conduction_band_eV": 1.0}, {"charges": "-1/-2", "above_valence_band_eV": 2.9, "below_conduction_band_eV": 0.12}]}, "ground_state": {"method": "r²SCAN", "program": "our DFT code", "energy_above_hull_meV_per_atom": 0, "magnetic_order": "none"}, "notes_on_the_results": {"notes": ["VASP then ran HSE06 on five of the defect's structures and on the perfect cell, with the atoms held. Those are the states that were stable in r²SCAN or might become so, with any other spin that lay lowest in PBEsol but that neither of the two could hold, and the hybrid hasn't tested any other charge. The valence-band top is the perfect cell's highest level, moved by r²SCAN's step from its k-point to the true top, and the gap of 3.0 eV is HSE06's by our DFT code. These values leave out spin–orbit coupling, which narrows the ground state's gap by 0.04 eV.", "As the Fermi level rises through the gap, the defect's charge goes from +1 to 0, then −1, then −2. (+1/0) lies 0.92 eV above the valence-band top and 2.10 eV below the conduction-band bottom. (0/−1) lies 2.02 eV above the valence-band top and 1.00 eV below the conduction-band bottom. (−1/−2) lies 2.90 eV above the valence-band top and 0.12 eV below the conduction-band bottom.", "At a charge of +1, it has 5 O at 1.98 to 2.10 Å, where Sr had 12 O at 2.61 to 3.03 Å (of which 7 O are now 3.20 to 3.64 Å away), and lies 1.0 Å off the site. At a charge of 0, with one unpaired electron and 85% of the atoms' spin on one Rh, it has 5 O at 2.08 to 2.31 Å, where Sr had 12 O at 2.61 to 3.03 Å (of which 7 O are now 3.22 to 3.65 Å away), and lies 0.9 Å off the site. At a charge of −1, with two unpaired electrons and 86% of the atoms' spin on one Rh, it has 6 O at 2.33 to 3.18 Å and 1 Ta at 2.80 Å, where Sr had 12 O at 2.61 to 3.03 Å (of which 6 O are now 3.10 to 3.52 Å away), and lies 0.8 Å off the site. At a charge of −2, with one unpaired electron and 80% of the atoms' spin on one Rh, it has 5 O at 2.07 to 2.64 Å, where Sr had 12 O at 2.61 to 3.03 Å (of which 7 O are now 3.30 to 3.72 Å away), and lies 0.9 Å off the site.", "Where a closed shell's last filled and first empty orbitals lay close in energy and were at least partly localised, our DFT code relaxed it in r²SCAN both without spin and as a triplet. For the charge of +1, where they lay 0.80 eV apart, the triplet lies 0.21 eV higher than the closed shell. For the charge of −1, where they lay 0.86 eV apart, the triplet was then relaxed in VASP too, and there it lies 0.12 eV lower than the closed shell, and so takes its place. So the spin at −1 is unsure in r²SCAN. Our DFT code then ran HSE06 on both spins, each held at its own structure in r²SCAN. The higher spin's energy is VASP's for the closed shell plus our DFT code's difference, and its atoms' spins are our DFT code's, by Hirshfeld's partition. In HSE06 the triplet at +1 is 0.61 eV higher than the closed shell. In HSE06 the triplet at −1 is 0.36 eV lower than the closed shell, and takes its place. No state with opposed spins and no net moment was sought.", "At a charge of +1, HSE06 leaves a force of 1.1 eV/Å, net of any in the perfect cell, on an atom, so that state might gain up to some tenths of an eV by relaxing.", "Where Rh has a partly filled d or f shell, its levels are less sure, since its structures and spins come from semilocal functionals, and a hybrid too can misplace such a shell. That near the conduction-band bottom, and at so high a charge, (−1/−2) may not lie in the gap at all, given the error of the correction for the cell's size.", "Each charge's spin was chosen at a k-point that splits degenerate levels, and in PBEsol unless another came close there or a triplet was run as above, so a higher one may be the true one. Only the nearest neighbours are listed, so longer bonds may be left out.", "In the study in r²SCAN, the last electron at a charge of −2 is bound hardly more deeply, if at all, than one that traps itself in the perfect crystal, which gains 0.18 eV with its self-interaction avoided. So it may belong or pass to the host, and that charge may not be stable. In such a compound of Rh and Ta, HSE06's gap may be too wide as well as too narrow, and the levels' depths err with it.", "Another form of this crystal is 1 meV per atom lower, so this one may be unstable to a distortion that this supercell can't hold."]}, "run_times": {"this_property": ["Our DFT code, HSE06 single point with band energies (10 atoms, 4×4×4 k-mesh, bands at 3 k-points): 24 s on 16 vCPUs (AMD EPYC).", "Our DFT code, r²SCAN single point with band energies (10 atoms, 6×6×6 k-mesh, bands at 4 k-points): 12 s on 4 vCPUs (AMD EPYC).", "Our DFT code, r²SCAN DFPT Γ-point phonons, permittivity and Born charges with their ground state (10 atoms, 5×5×5 k-mesh, further k-points of its own for the field's response): 26 s on 16 vCPUs (AMD EPYC).", "pydefect, finite-size charge corrections, 39 runs: 2 to 3 s each on 4 vCPUs (AMD EPYC), summing to 83 s.", "Our DFT code, r²SCAN relaxation of a supercell's atoms, to compare its spins, 4 runs (60 atoms, 1 k-point): from 99 s (2 steps) to 9.7 min (spin-polarised, 4 steps) on 4 vCPUs (Intel Xeon), summing to 22 min.", "Our DFT code, HSE06 single point of a supercell, to compare its spins, 4 runs (60 atoms, 1 k-point): from 1.9 min to 12 min (spin-polarised) on 4 vCPUs (Intel Xeon), summing to 23 min.", "Its runs, timed or not, include those on the perfect crystal, and the semilocal search for the defect's structures."]}}